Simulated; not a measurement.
{"formula": "Ni5Pt", "space_group": "Amm2", "property": "Bader charges", "method": {"name": "r²SCAN, with Bader's analysis of the density", "program": "our DFT code", "known_error": "In our tests on over 100 crystals, our DFT code's and VASP's mean charges of an element differed by 0.01 e in the median, and by about 0.3 e at most, in perchlorates, where our DFT code's match a calculation with all the electrons."}, "notes": ["Sites are numbered by element in the order of the structure's list, and are given only where an element's atoms differ by 0.05 e or more.", "A Bader charge is not an oxidation state: in a salt it's usually smaller, and in an alloy it also counts how the atoms share the space.", "Our own script averages the atoms' charges, and gives any maximum of the density on a bond between two like atoms of a non-metal or metalloid to those atoms.", "Electrons between the atoms, as in an electride, count as an atom's unless the density has a maximum there.", "The values leave out spin–orbit coupling.", "The remaining notes are on the crystal's structure and ground state.", "r²SCAN can give a metal moments that are too large, or that the real one lacks, and can choose the wrong order."], "caution": "The crystal's structure or ground state is in some doubt; see the notes after the results.", "values": {"mean_charges_e": {"Ni": 0.11, "Pt": -0.56}, "charges_of_unlike_sites_e": {"Ni1": 0.12, "Ni2": 0.21, "Ni3": 0.02, "Ni4": 0.13, "Ni5": 0.08}, "mean_basin_volumes_Å3": {"Ni": 10.7, "Pt": 16.0}}, "structure": {"cell": {"a": 4.144, "b": 2.582, "c": 12.954}, "sites": [["Ni", "2a", 0, 0, 0], ["Ni", "2a", 0, 0, 0.3257], ["Ni", "2a", 0, 0, 0.6606], ["Ni", "2b", 0.5, 0, 0.2098], ["Ni", "2b", 0.5, 0, 0.5547], ["Pt", "2b", 0.5, 0, 0.8819]], "relaxed_in": "r²SCAN", "starting_structure": "a calculated one from the Alexandria database"}, "ground_state": {"method": "r²SCAN", "program": "our DFT code", "energy_above_hull_meV_per_atom": 81, "magnetic_order": "ferromagnetic"}, "notes_on_the_results": {"notes": ["The remaining notes are on the crystal's structure and ground state.", "Another structure of this formula, one from Alexandria in space group Cmmm, lies 73 meV per atom below the crystal."]}, "run_times": {"this_property": ["Our DFT code, r²SCAN single point with Bader charges (6 atoms, 1,260 k-points, spin-polarised): 4.0 min on 4 vCPUs (AMD EPYC)."]}}